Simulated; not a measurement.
{"formula": "CdTe", "space_group": "P6_422", "property": "quasiparticle band gap", "method": {"name": "G₀W₀ from r²SCAN, without phonons or spin–orbit coupling, but for the values that name the coupling", "program": "dft", "known_error": "In our tests on 16 semiconductors with heavy atoms, none an oxide, G₀W₀ from r²SCAN missed the measured band gap by 0.2 eV on average without spin–orbit coupling, and by 0.13 with it."}, "notes": ["For the gap with spin–orbit coupling, each band edge is moved as the coupling moves it in r²SCAN.", "The DFT code gives the quasiparticle levels, and our own scripts extrapolate them in plane waves and k-points and interpolate them onto a denser mesh of k-points.", "The remaining notes are on the crystal's structure and ground state.", "A real form can lie above another if it is made at high pressure or temperature. DFT can also misrank two forms, as r²SCAN puts rutile above anatase, and hcp Co above bcc."], "values": {"band_gap_eV": 1.04, "gap_type": "indirect", "valence_top_at": "A", "conduction_bottom_at": "Γ", "least_direct_gap_eV": 1.2, "least_direct_gap_at": "Γ", "numerical_error_eV": 0.08, "quasiparticle_weight_at_valence_top": 0.77, "quasiparticle_weight_at_conduction_bottom": 0.79, "gap_between_the_same_states_in_r²SCAN_eV": 0.66, "gap_between_the_same_states_with_bare_exchange_eV": 5.6, "band_gap_with_spin_orbit_eV": 0.95, "least_direct_gap_with_spin_orbit_eV": 1.04}, "measured": ["Measured on CdTe (phase not stated): band gap 1.44 eV (298 K, one of two phases listed, phase not identified).", "Measured on CdTe (cubic, F-43m): band gap 1.45 eV.", "Measured on CdTe (F-43m): band gap 1.4 eV (p-type electrode).", "Measured on CdTe (F-43m): band gap 1.44 eV.", "Measured on CdTe (sphalerite, F-43m): band gap 1.5 eV (at Γ).", "Measured on CdTe (F-43m): band gap 1.47 eV (direct)."], "structure": {"cell": {"a": 4.526, "c": 10.426}, "sites": [["Cd", "3c", 0.5, 0, 0], ["Te", "3d", 0.5, 0, 0.5]], "relaxed_in": "r²SCAN+rVV10", "starting_structure": "a calculated one from the Materials Project"}, "ground_state": {"method": "r²SCAN+rVV10", "program": "dft", "energy_above_hull_meV_per_atom": 72, "band_gap_eV": 0.64, "band_gap_with_spin_orbit_eV": 0.55, "magnetic_order": "none"}, "notes_on_the_results": {"notes": ["G₀W₀ starts from r²SCAN without rVV10, whose gap on this structure is 0.66 eV.", "On 72 k-points, with the screening and the empty bands cut off at 100 eV, G₀W₀'s gap is an unconverged 0.96 eV. Extrapolating the mesh, from 36 and 72 points, changes that by +0.03 eV. Extrapolating the basis, by runs with harder PAW files and cutoffs of up to 260 eV on a coarser mesh, and by a remainder that is fitted to higher cutoffs in small cells, changes it by +0.05 eV. The numerical error is about ±0.08 eV, mostly from the basis.", "The remaining notes are on the crystal's structure and ground state.", "The crystal's relaxation began in space group P3_121 with 6 atoms in the primitive cell, and ended within 0.03 Å of the higher symmetry of space group P6_422.", "The crystal lies 72 meV per atom above another structure of this formula, a measured one (COD 9008840) in space group F-43m."]}, "run_times": {"this_property": ["G₀W₀@r²SCAN quasiparticle energies with their ground state, 5 runs (6 atoms): from 7 s (4 k-points, 474 bands, 100 eV screening cutoff) to 58 s (4 k-points, 1,814 bands, 260 eV screening cutoff) on 4 vCPUs (AMD EPYC), summing to 2.2 min.", "G₀W₀@r²SCAN quasiparticle energies with their ground state (6 atoms, 72 k-points, 474 bands, 100 eV screening cutoff): 19 s on 16 vCPUs (AMD EPYC).", "r²SCAN+rVV10 single point with band energies, 2 runs (6 atoms, 144 k-points): 10 s (bands at 1 k-point) and 11 s (bands at 13 k-points) on 4 vCPUs (AMD EPYC).", "r²SCAN single point, 2 runs (6 atoms): 9 s (75 k-points) and 12 s (243 k-points) on 4 vCPUs (AMD EPYC).", "r²SCAN single point with band energies, 3 runs (6 atoms, 144 k-points): from 10 s (bands at 1 k-point) to 19 s (bands at 70 k-points) on 4 vCPUs (AMD EPYC), summing to 40 s.", "r²SCAN+SOC single point with band energies (6 atoms, 72 k-points, with a search for the band edges over many further k-points): 13 s on 16 vCPUs (AMD EPYC).", "Together these used 23 vCPU-minutes."]}}